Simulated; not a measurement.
{"formula": "LiYbO2", "space_group": "I4_1/amd", "property": "surface energy and band edges", "of": {"face": "(1 0 1)", "termination": "Li2O2, with Yb2O at 0.97 Å beneath it as cut"}, "method": {"name": "r²SCAN on a slab", "program": "dft", "known_error": "Magnets with a gap are untested, and on ten faces of other crystals ionisation energies were on average 0.8 eV too low in r²SCAN and 0.4 eV off in HSE06, and up to 1.7 and 1.1 too low."}, "notes": ["The slab was started in the crystal's magnetic order, and no other was tried at the face.", "Its f electrons can settle in other orbitals than the crystal's, which isn't checked directly. In our tests that moved a metal's surface energy by about 0.1 J/m², and made an oxide's far too high.", "The moments are sizes, for each element's outermost atoms, however deep those lie. Each is within a sphere whose radius is about 0.4 of its atom's shortest bond, so a change in that bond at the face changes the value by that alone.", "The slab's atoms weren't shaken in DFT, so any distortion that orders the orbitals at the face may have been missed. In our tests with a U on six faces whose ions have a choice of orbitals, shaking lowered two surface energies, by 12 and 23%.", "The slab is bare and stoichiometric. A learned potential (PET-OMat) chose its cut and starting positions, from which r²SCAN relaxed it, with its middle held. A reconstruction may have been missed.", "The remaining notes are on the crystal's structure and ground state.", "A real form can lie above another if it is made at high pressure or temperature. DFT can also misrank two forms, as r²SCAN puts rutile above anatase, and hcp Co above bcc.", "r²SCAN binds trivalent Yb too weakly, by about 0.6 eV for each Yb atom beyond its usual error, and divalent YbCl₂ by 0.4, in our tests against measurement. It also puts Yb's filled 4f levels too high, which narrows the gap of a compound of divalent Yb or closes it.", "The ground state's two gaps alone don't show whether spin–orbit coupling has inverted the bands.", "Beside the open 4f shell of trivalent Ce, Eu or Yb, the gap in r²SCAN usually opens at the 4f levels, and was 4 to 8 times too narrow in our tests on five oxides.", "With spin–orbit coupling a gap in r²SCAN is usually too narrow, unless the bands are inverted, so it needn't be nearer the real one than the gap without.", "r²SCAN can choose the wrong magnetic order, or give one to a crystal that really has none."], "caution": "Some of these results are doubtful; see the notes after them.", "values": {"surface_energy_J_per_m2": 0.93, "ionisation_energy_eV": 4.77, "electron_affinity_eV": 4.35, "gap_at_face_eV": 0.41, "tensile_surface_stress_averaged_over_directions_N_per_m": 0.5, "outer_atoms_move_out_from_slab_middle_A": {"O": -0.1, "Li": -0.32}, "moment_within_spheres_of_topmost_atoms_μB": {"Yb": 0.9}, "their_moment_within_spheres_in_the_crystal_μB": {"Yb": 0.94}}, "structure": {"origin_choice": 2, "cell": {"a": 4.371, "c": 10.03}, "sites": [["Li", "4a", 0, 0.75, 0.125], ["Yb", "4b", 0, 0.25, 0.375], ["O", "8e", 0, 0.25, 0.1498]], "relaxed_in": "r²SCAN", "starting_structure": "a calculated one from the Materials Project", "slab": {"atoms": 160, "thickness_A": 20.0, "surface_cell": {"a": 8.53, "b": 11.79, "gamma": 108.0}}}, "ground_state": {"method": "r²SCAN", "program": "dft", "energy_above_hull_meV_per_atom": 14, "magnetic_order": "ferromagnetic", "kind_of_order_is_decided_in_this_method": false}, "notes_on_the_results": {"notes": ["A calculation of the band edges in HSE06 failed.", "The cut breaks 8.4 Li–O (2.15 to 2.27 Å) and 8.4 Yb–O (2.20 Å) bonds per nm², besides 8.4 Li–O (2.71 to 2.81 Å) contacts, for the two new faces together.", "The values leave out spin–orbit coupling, which takes the crystal's gap from 0.41 to 0.30 eV, and can move both band edges. If it inverts the bands, the real face may have states that cross the gap.", "The remaining notes are on the crystal's structure and ground state.", "The crystal lies 14 meV per atom above another structure of this formula, one built by analogy with a form of LiDyO₂, in space group Pnma.", "The magnetic order is undecided, since no other order was obtained on this structure.", "A distortion to a lower symmetry strains the crystal by up to 0.3% and shifts atoms by up to 0.06 Å, which is averaged out in the structure that is given."]}, "run_times": {"this_property": ["The learned potential PET-OMat, first guess at the structure, which DFT may not use (32 atoms): 15 s on 4 vCPUs (AMD EPYC).", "The learned potential PET-OMat, screening and relaxations of candidate slabs, 5 runs: from 12 s (at most 96 atoms) to 6.8 min (at most 200 atoms, 4 faces) on 16 vCPUs (AMD EPYC), summing to 16 min.", "r²SCAN relaxation in a fixed cell, 6 runs (spin-polarised, cell with vacuum): from 4.3 min (96 atoms, 8 k-points, 6 steps) to 21 min (128 atoms, 6 k-points, 5 steps) on 16 vCPUs (AMD EPYC), summing to 52 min.", "r²SCAN single point, 11 runs (spin-polarised): from 25 s (32 atoms, 105 k-points) to 8.9 min (192 atoms, 9 k-points, cell with vacuum) on 16 vCPUs (AMD EPYC), summing to 34 min.", "r²SCAN single point with band energies, 3 runs (spin-polarised, cell with vacuum): from 6.0 min (128 atoms, 15 k-points, bands at 17 k-points) to 16 min (192 atoms, 9 k-points, bands at 14 k-points) on 16 vCPUs (AMD EPYC), summing to 33 min.", "r²SCAN single point with band energies, 2 runs (8 atoms, bands at 1 k-point, spin-polarised): 15 s (64 k-points) and 24 s (180 k-points) on 4 vCPUs (AMD EPYC).", "HSE06 single point with band energies (8 atoms, 64 k-points, bands at 3 k-points, spin-polarised): 6.6 min on 16 vCPUs (AMD EPYC).", "HSE06 single point, with its SCF unconverged, 4 runs (96 atoms, spin-polarised, cell with vacuum): from 40 min to 54 min (both of those: 4 k-points) on 32 vCPUs, summing to 3.2 h.", "Together these used 141 vCPU-hours.", "These runs were for 3 cuts of its faces together."]}}